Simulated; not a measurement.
{"formula": "Ta2FePtSn2", "space_group": "I-42d", "property": "piezoelectric response", "method": {"name": "r²SCAN, from the Berry phases and stresses of strained cells, the Born charges and the vibrations at Γ, at 0 K", "program": "dft", "known_error": "In our tests of r²SCAN on three crystals like wurtzite, d₃₃ was 2 to 20% from the measured one, and a soft crystal's coefficients, or those whose electrons' and atoms' parts largely cancel, can be much further off."}, "notes": ["The coefficients are the independent ones of one domain, in Voigt's notation, with x along a and y in the plane of a and b. e is for a held strain, and d for a free crystal. Both change sign in the inverted crystal.", "The values leave out spin–orbit coupling.", "The remaining notes are on the crystal's structure and ground state.", "r²SCAN puts the magnetic metals Cr, Fe and Co too low in energy beside many of their compounds, so one that has been made can seem unstable, most of all where that element is among its competing phases.", "In an intermetallic compound, boride, carbide or silicide of a transition metal, the gap in r²SCAN can be too wide as well as too narrow."], "caution": "The crystal's structure or ground state is in some doubt; see the notes after the results.", "values": {"largest_longitudinal_e_C_per_m2": 1.47, "largest_longitudinal_d_pC_per_N": 9.3, "largest_shear_d_pC_per_N": 20.2, "size_of_hydrostatic_d_pC_per_N": 0.0, "largest_longitudinal_g_mV_m_per_N": 31.6, "largest_thickness_coupling_k2_percent": 2.7, "largest_shear_thickness_coupling_k2_percent": 7.6, "largest_clamped_film_e31f_C_per_m2": 1.77, "largest_harvesting_figure_GPa": 10.9, "e_C_per_m2": {"e14": 1.16, "e36": 1.51}, "d_pC_per_N": {"d14": 14.1, "d36": 20.2}, "elastic_constants_GPa": {"C11": 293, "C12": 131, "C13": 123, "C33": 296, "C44": 81.9, "C66": 75.0}}, "structure": {"cell": {"a": 6.107, "c": 12.094}, "sites": [["Ta", "8d", 0.2348, 0.25, 0.125], ["Fe", "4a", 0, 0, 0], ["Pt", "4b", 0, 0, 0.5], ["Sn", "8d", 0.7638, 0.25, 0.125]], "relaxed_in": "r²SCAN", "starting_structure": "a calculated one from the Open Quantum Materials Database"}, "ground_state": {"method": "r²SCAN", "program": "dft", "energy_above_hull_meV_per_atom": 9, "magnetic_order": "none"}, "notes_on_the_results": {"notes": ["The longitudinal e is largest in size along (x, y, z) = (0.58, 0.58, 0.58), at +1.47 C/m². Of that, +0.45 comes from the electrons with the atoms held, and +1.02 from the atoms' shifts.", "A plate's most nearly longitudinal thickness vibration has a coupling k² of up to 2.7%, with the plate's normal along (x, y, z) = (0.58, 0.58, 0.57). Along it, the static permittivity with the cell held is 31.0, and the stiffness against stretching is 288 GPa. A shear thickness vibration's k² is up to 7.6%, with the normal along (x, y, z) = (0.72, 0.00, 0.69). Its motion is along (x, y, z) = (0.00, 1.00, 0.00), with an e of 1.34 C/m² in size and a stiffness at zero field of 78.3 GPa. The static permittivity along that normal is 31.1.", "In a film that its substrate holds in the plane, the transverse coefficient e₃₁,f, which is the charge on its faces for a stretch in the plane, is up to 1.77 C/m² in size, with the film's normal along (x, y, z) = (0.43, 0.43, 0.80). With that normal, e₃₁,f is −1.77 C/m² for a stretch along (x, y, z) = (0.71, −0.71, 0.00), against −0.37 for one across that. Of the −1.77, −0.50 comes from the electrons with the atoms held, and −1.27 from the atoms' shifts, to which the vibration at 253 cm⁻¹ (82% Fe and 16% Sn, by kinetic energy) gives −0.79. The harvesting figure e₃₁,f²/ε is up to 10.9 GPa, with the normal along (x, y, z) = (0.43, 0.43, 0.79), where the film's relative permittivity is 32.6.", "In size, the largest longitudinal d is 9.3 pC/N, along (x, y, z) = (0.58, 0.58, 0.58). The largest voltage coefficient g of a plate with electrodes on its faces, which is d over the free crystal's permittivity, both along its normal, is 31.6 mV m/N, along (x, y, z) = (0.58, 0.58, 0.57). The largest shear coefficient of any cut is 20.2 pC/N in size, with the field along c, and the shear in the plane normal to the field. The crystal isn't polar, so an equal pressure on all sides gives no polarisation.", "The remaining notes are on the crystal's structure and ground state.", "The crystal lies 9 meV per atom above another structure of this formula, one from our own calculations in space group R3m."]}, "run_times": {"this_property": ["r²SCAN DFPT Γ-point phonons, permittivity and Born charges with their ground state (12 atoms, 5×5×5 k-mesh, further k-points of its own for the field's response): 99 s on 16 vCPUs (AMD EPYC).", "r²SCAN single point with Berry-phase polarisation, 4 runs (12 atoms, 6×6×6 k-mesh): 19 to 35 s each on 4 vCPUs (AMD EPYC), summing to 1.8 min.", "r²SCAN single point with Berry-phase polarisation (12 atoms, 6×6×6 k-mesh): 17 s on 16 vCPUs (AMD EPYC).", "Together these used 38 vCPU-minutes."]}}